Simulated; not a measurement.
{"material": "amorphous Ga₀.₉Si₀.₁O₁.₅₅ on SiGe", "family": "amorphous insulators on silicon, germanium and other cubic channels", "design": {"channel": "SiGe", "host": "Ga", "guest": "Si", "share": 0.1, "nitrogen": 0}, "what": "one periodic stack of amorphous Ga₀.₉Si₀.₁O₁.₅₅ and SiGe(001), with two interfaces", "formula": "Ga50Ge44O103Si50", "method": "A stack is periodic, with two abrupt interfaces on SiGe(001), and has no native oxide, interlayer, hydrogen or fixed charge. The insulator has just enough extra anions to take the electrons of the faces' cut bonds. The channel is an unstrained, ordered cell of eight atoms, and not a random alloy. The insulator was melted and quenched between the faces by the learned potential PET-MAD, with every mass set to 25 u, under restraints that keep the channel whole, its back bonds free of anions, the anions apart and the film unpolarised. Then r²SCAN relaxed it for up to about eight steps at one k-point, with the channel's inner planes held, and lined up the two sides by the potentials at their atoms. The insulator's edges are medians over 6 cells of the glass alone, which PET-MAD quenched and r²SCAN relaxed. They are from PBE0 with 1/ε∞ of exact exchange, in one snapshot of PET-MAD's zero-point and 300 K vibrations. The channel's edges are HSE06's at r²SCAN's lattice, with the valence edge raised as spin–orbit coupling raises r²SCAN's. The code is our DFT code, but for the channel's lattice and spin–orbit shift and the glass's ε∞, which are VASP's.", "check_against_measurements": {"summary": "This method failed its check, against internal photoemission from one group on 12 channels and photoemission from seven groups on silicon. Between channels, a change in the insulator's conduction edge over the channel's valence edge was 0.68 eV off (root mean square), where 0.5 was allowed and predicting no change gives 0.70. A change of insulator was 0.69 eV off for electrons, against 0.64, and 0.87 for holes, against 0.92. Without silica, both were about twice as far off as predicting no change. Against internal photoemission, the conduction edges of insulators other than silica lay 0.5 eV too low on silicon, on average, and 0.5 eV too high on germanium. Barriers for holes were 0.7 eV too high on average, and Al₂O₃'s and HfO₂'s on silicon 0.9 to 2.3 eV too high. Nine of the alloy channels weren't compared, SiGe among them. The channel's gap, which the barrier for electrons subtracts, is unchecked, as are the density, the permittivity and the bonds.", "properties": {}}, "caveats": ["The potential feels no long-range field, and it sets where the ions near the interface end up, and so the interface's dipole. Melting eight pairs again in r²SCAN moved their mean barriers by up to 0.7 eV, and the standard errors leave that out.", "A stack has a gap if r²SCAN gives it over 0.3 eV at its one k-point. The others are averaged in, and the mean is unsound if they are the majority.", "By our own rule, a cell is partly crystallised if its cations' strongest Bragg peak is over half a perfect crystal's. Glassy ones have 0.15 to 0.4 of it, and some lie between.", "The hybrid's gaps of these glasses can miss those of real films by about 2 eV either way. Silica's is 9.9 eV against a measured 8.9 (Afanas'ev and Stesmans, 2000)."], "this_stack": {"electron_barrier_ev": null, "hole_barrier_ev": null, "r2scan_gap_at_one_k_point_ev": 0.101}, "mean_of_all_stacks": {"electron_barrier_ev": null, "hole_barrier_ev": null, "percent_with_a_gap": 30.0}, "partly_crystallised": false, "strongest_bragg_peak_of_the_cations": 0.186, "mean_atom_of_the_channel_faces": {"bonds_to_insulator_anions": 2.062, "bonds_to_insulator_cations": 0.062, "bonds_along_the_face": 0.0, "share_with_under_four_bonds": 0.062}, "largest_force_left_ev_angstrom": 0.131, "quench_ps": 14.1, "structure_from_learned_potential": {"lattice_angstrom": [[11.106, 0.0, 0.0], [0.0, 11.106, 0.0], [0.0, 0.0, 32.655]], "sites_fractional": [["Si", 0.0277, 0.0258, 0.4228], ["Ge", 0.2434, 0.2244, 0.4181], ["Si", 0.0404, 0.5279, 0.4301], ["Ge", 0.2444, 0.7525, 0.4276], ["Si", 0.5591, 0.9942, 0.4466], ["Ge", 0.7361, 0.2335, 0.4234], ["Si", 0.5252, 0.525, 0.4229], ["Ge", 0.7378, 0.7264, 0.4242], ["Si", 0.1257, 0.3808, 0.3841], ["Ge", 0.4013, 0.1026, 0.3853], ["Si", 0.127, 0.882, 0.3819], ["Ge", 0.3854, 0.6366, 0.3835], ["Si", 0.6205, 0.377, 0.3819], ["Ge", 0.8883, 0.1312, 0.3815], ["Si", 0.6197, 0.8799, 0.3865], ["Ge", 0.8906, 0.6193, 0.3852], ["Si", 0.0075, 0.258, 0.3398], ["Ge", 0.254, 0.0054, 0.3401], ["Si", 0.0046, 0.7519, 0.3412], ["Ge", 0.2528, 0.5058, 0.3417], ["Si", 0.5, 0.2475, 0.3408], ["Ge", 0.7491, 0.0015, 0.3424], ["Si", 0.5071, 0.7569, 0.3405], ["Ge", 0.7527, 0.5007, 0.3413], ["Si", 0.1223, 0.125, 0.2976], ["Ge", 0.3778, 0.375, 0.2976], ["Si", 0.1223, 0.625, 0.2976], ["Ge", 0.3778, 0.875, 0.2976], ["Si", 0.6223, 0.125, 0.2976], ["Ge", 0.8778, 0.375, 0.2976], ["Si", 0.6223, 0.625, 0.2976], ["Ge", 0.8778, 0.875, 0.2976], ["Si", 0.0027, 0.0, 0.2551], ["Ge", 0.2472, 0.25, 0.2551], ["Si", 0.0027, 0.5, 0.2551], ["Ge", 0.2472, 0.75, 0.2551], ["Si", 0.5027, 0.0, 0.2551], ["Ge", 0.7472, 0.25, 0.2551], ["Si", 0.5027, 0.5, 0.2551], ["Ge", 0.7472, 0.75, 0.2551], ["Si", 0.1223, 0.375, 0.2126], ["Ge", 0.3778, 0.125, 0.2126], ["Si", 0.1223, 0.875, 0.2126], ["Ge", 0.3778, 0.625, 0.2126], ["Si", 0.6223, 0.375, 0.2126], ["Ge", 0.8778, 0.125, 0.2126], ["Si", 0.6223, 0.875, 0.2126], ["Ge", 0.8778, 0.625, 0.2126], ["Si", 0.0027, 0.25, 0.1701], ["Ge", 0.2472, 0.0, 0.1701], ["Si", 0.0027, 0.75, 0.1701], ["Ge", 0.2472, 0.5, 0.1701], ["Si", 0.5027, 0.25, 0.1701], ["Ge", 0.7472, 0.0, 0.1701], ["Si", 0.5027, 0.75, 0.1701], ["Ge", 0.7472, 0.5, 0.1701], ["Si", 0.1223, 0.125, 0.1275], ["Ge", 0.3778, 0.375, 0.1275], ["Si", 0.1223, 0.625, 0.1275], ["Ge", 0.3778, 0.875, 0.1275], ["Si", 0.6223, 0.125, 0.1275], ["Ge", 0.8778, 0.375, 0.1275], ["Si", 0.6223, 0.625, 0.1275], ["Ge", 0.8778, 0.875, 0.1275], ["Si", 0.0049, 0.001, 0.0822], ["Ge", 0.2432, 0.2512, 0.0828], ["Si", 0.9969, 0.5052, 0.0834], ["Ge", 0.2485, 0.7445, 0.0842], ["Si", 0.495, 0.0087, 0.0883], ["Ge", 0.7462, 0.256, 0.0807], ["Si", 0.5026, 0.4987, 0.0832], ["Ge", 0.7489, 0.7515, 0.0856], ["Si", 0.1098, 0.3735, 0.0412], ["Ge", 0.38, 0.1273, 0.0417], ["Si", 0.1263, 0.8676, 0.0406], ["Ge", 0.3744, 0.615, 0.04], ["Si", 0.6153, 0.3847, 0.035], ["Ge", 0.8868, 0.1364, 0.0375], ["Si", 0.6008, 0.8713, 0.0504], ["Ge", 0.8824, 0.6404, 0.039], ["Si", 0.009, 0.2632, 0.9896], ["Ge", 0.2909, 0.9603, 0.0019], ["Si", 0.0301, 0.7343, 0.9929], ["Ge", 0.2245, 0.5028, 0.9955], ["Si", 0.4953, 0.2429, 0.9948], ["Ge", 0.7303, 0.9981, 0.0136], ["Si", 0.4777, 0.734, 0.9914], ["Ge", 0.7172, 0.562, 0.9964], ["Si", 0.4594, 0.7048, 0.8978], ["O", 0.8977, 0.1178, 0.5307], ["Ga", 0.2497, 0.8567, 0.9034], ["O", 0.3369, 0.54, 0.8053], ["O", 0.734, 0.5479, 0.7047], ["Ga", 0.6756, 0.8399, 0.6718], ["O", 0.7896, 0.3529, 0.5491], ["O", 0.8315, 0.767, 0.6647], ["O", 0.8311, 0.8587, 0.897], ["Ga", 0.8307, 0.1307, 0.8077], ["O", 0.6033, 0.7029, 0.8888], ["Ga", 0.7104, 0.5967, 0.7628], ["Ga", 0.0505, 0.9955, 0.8304], ["O", 0.6586, 0.1004, 0.5291], ["Ga", 0.3082, 0.9552, 0.7795], ["Ga", 0.5983, 0.6243, 0.5898], ["O", 0.4552, 0.4625, 0.4597], ["Ga", 0.5883, 0.8506, 0.7578], ["Ga", 0.2289, 0.561, 0.894], ["O", 0.1085, 0.9412, 0.8855], ["Ga", 0.4425, 0.7022, 0.6742], ["O", 0.2388, 0.9643, 0.9491], ["Ga", 0.1882, 0.1769, 0.508], ["O", 0.8009, 0.7438, 0.4759], ["Ga", 0.2613, 0.036, 0.5779], ["O", 0.4343, 0.1722, 0.8178], ["O", 0.2254, 0.4541, 0.9408], ["O", 0.4509, 0.6241, 0.5675], ["O", 0.0471, 0.7686, 0.5142], ["Ga", 0.0021, 0.7887, 0.8909], ["O", 0.5635, 0.1878, 0.6041], ["O", 0.5494, 0.5879, 0.7711], ["O", 0.2028, 0.4421, 0.6597], ["Ga", 0.1869, 0.4743, 0.8055], ["O", 0.1215, 0.1741, 0.718], ["O", 0.0073, 0.4934, 0.5676], ["O", 0.0367, 0.6101, 0.6777], ["O", 0.4269, 0.9961, 0.5718], ["O", 0.6393, 0.1146, 0.4381], ["O", 0.5324, 0.3351, 0.6776], ["O", 0.4623, 0.5422, 0.6669], ["O", 0.127, 0.1233, 0.4422], ["Ga", 0.2153, 0.7791, 0.6202], ["O", 0.1452, 0.6259, 0.4368], ["O", 0.9387, 0.0087, 0.686], ["O", 0.577, 0.1408, 0.7436], ["O", 0.7328, 0.6347, 0.555], ["Ga", 0.9652, 0.85, 0.6867], ["Si", 0.6589, 0.1023, 0.6272], ["O", 0.6295, 0.6146, 0.4402], ["O", 0.7573, 0.9229, 0.9678], ["O", 0.4249, 0.7007, 0.947], ["Ga", 0.5196, 0.9769, 0.5241], ["O", 0.9994, 0.8316, 0.8293], ["O", 0.5783, 0.84, 0.5548], ["O", 0.213, 0.0439, 0.8139], ["O", 0.4385, 0.3768, 0.7621], ["O", 0.2925, 0.1959, 0.5552], ["Ga", 0.0576, 0.7492, 0.7851], ["O", 0.5263, 0.178, 0.8941], ["O", 0.8137, 0.9033, 0.5356], ["Ga", 0.8676, 0.603, 0.6748], ["Si", 0.4657, 0.4882, 0.7929], ["O", 0.3971, 0.8315, 0.882], ["O", 0.0659, 0.2911, 0.5161], ["Ga", 0.1772, 0.5531, 0.7015], ["O", 0.9514, 0.7787, 0.7401], ["Ga", 0.4972, 0.8743, 0.6051], ["Ga", 0.7592, 0.6994, 0.9038], ["O", 0.434, 0.8755, 0.9976], ["Ga", 0.6597, 0.2712, 0.5215], ["Ga", 0.1823, 0.8561, 0.5176], ["O", 0.7699, 0.2862, 0.476], ["O", 0.9455, 0.965, 0.457], ["O", 0.7205, 0.7611, 0.7759], ["O", 0.5979, 0.1542, 0.9721], ["O", 0.1276, 0.6281, 0.9857], ["O", 0.3305, 0.2506, 0.7028], ["Ga", 0.7242, 0.1065, 0.7176], ["Si", 0.6411, 0.1819, 0.9234], ["O", 0.2017, 0.1712, 0.8941], ["O", 0.6969, 0.2293, 0.82], ["O", 0.2145, 0.8677, 0.5746], ["O", 0.3784, 0.3869, 0.6045], ["Ga", 0.3773, 0.3823, 0.4979], ["O", 0.9478, 0.0445, 0.9385], ["O", 0.7687, 0.0589, 0.5972], ["Ga", 0.8349, 0.8861, 0.7681], ["O", 0.8538, 0.4143, 0.8666], ["Si", 0.7869, 0.0441, 0.5485], ["Ga", 0.8258, 0.4073, 0.923], ["Ga", 0.959, 0.5331, 0.8436], ["O", 0.3342, 0.3341, 0.8703], ["O", 0.9302, 0.3504, 0.9609], ["O", 0.6201, 0.693, 0.9898], ["Ga", 0.1071, 0.0697, 0.9272], ["O", 0.2519, 0.0864, 0.6314], ["Ga", 0.3265, 0.53, 0.5785], ["Ga", 0.9241, 0.8491, 0.4944], ["O", 0.5552, 0.4261, 0.8311], ["O", 0.5475, 0.7854, 0.7079], ["O", 0.7697, 0.5605, 0.9422], ["O", 0.2835, 0.8081, 0.4763], ["Ga", 0.6989, 0.7781, 0.5215], ["O", 0.447, 0.0352, 0.4767], ["O", 0.1609, 0.7149, 0.8964], ["O", 0.1245, 0.8375, 0.666], ["Ga", 0.2449, 0.1046, 0.6844], ["O", 0.12, 0.4787, 0.8598], ["Ga", 0.8212, 0.496, 0.5793], ["Ga", 0.9031, 0.2726, 0.5148], ["Ga", 0.4872, 0.2895, 0.8565], ["Ga", 0.2278, 0.8299, 0.7109], ["O", 0.9847, 0.7872, 0.9507], ["Ga", 0.2625, 0.1954, 0.8396], ["O", 0.5035, 0.3186, 0.53], ["O", 0.4754, 0.9395, 0.7857], ["O", 0.2972, 0.9807, 0.7198], ["O", 0.3868, 0.5882, 0.8822], ["O", 0.1214, 0.195, 0.968], ["O", 0.1952, 0.2972, 0.7997], ["O", 0.2616, 0.4695, 0.5287], ["Ga", 0.0686, 0.5204, 0.623], ["O", 0.5886, 0.7389, 0.6325], ["O", 0.9024, 0.652, 0.8777], ["Si", 0.8253, 0.9774, 0.9272], ["O", 0.9545, 0.1235, 0.8429], ["O", 0.7192, 0.0015, 0.799], ["O", 0.2901, 0.6784, 0.7027], ["Ga", 0.2111, 0.2947, 0.7438], ["O", 0.5984, 0.9697, 0.6416], ["O", 0.1721, 0.0238, 0.525], ["O", 0.6191, 0.8979, 0.4802], ["O", 0.8977, 0.5015, 0.6312], ["O", 0.7151, 0.1653, 0.6668], ["Ga", 0.3692, 0.3947, 0.6609], ["Ga", 0.7271, 0.3902, 0.8284], ["O", 0.2001, 0.6179, 0.6044], ["Ga", 0.5718, 0.092, 0.8002], ["O", 0.733, 0.0778, 0.909], ["O", 0.2807, 0.2704, 0.4716], ["O", 0.1713, 0.4539, 0.7448], ["O", 0.6916, 0.317, 0.9219], ["O", 0.9655, 0.9944, 0.7745], ["Ga", 0.4902, 0.2677, 0.7265], ["Ga", 0.0933, 0.4593, 0.5212], ["O", 0.2034, 0.8204, 0.7677], ["O", 0.9997, 0.483, 0.4752], ["O", 0.0501, 0.5887, 0.7974], ["O", 0.3694, 0.8147, 0.6392], ["Ga", 0.9794, 0.0981, 0.7299], ["O", 0.7192, 0.9353, 0.7217], ["O", 0.3969, 0.2931, 0.9633], ["Ga", 0.2779, 0.2967, 0.9239], ["Ga", 0.433, 0.2477, 0.5785], ["Ga", 0.6194, 0.4742, 0.6681], ["O", 0.8435, 0.1814, 0.7487], ["O", 0.8014, 0.504, 0.7964], ["O", 0.6693, 0.4913, 0.6149]]}, "structure_after_r2scan": {"lattice_angstrom": [[11.106, 0.0, 0.0], [0.0, 11.106, 0.0], [0.0, 0.0, 32.655]], "sites_fractional": [["Si", 0.0253, 0.0177, 0.4234], ["Ge", 0.2417, 0.2183, 0.4168], ["Si", 0.0397, 0.52, 0.4291], ["Ge", 0.2425, 0.7427, 0.4279], ["Si", 0.5532, 0.9833, 0.4455], ["Ge", 0.732, 0.2211, 0.4232], ["Si", 0.5242, 0.5169, 0.4236], ["Ge", 0.7371, 0.7169, 0.4233], ["Si", 0.1251, 0.3745, 0.3838], ["Ge", 0.3997, 0.0987, 0.3854], ["Si", 0.1263, 0.8743, 0.3831], ["Ge", 0.3851, 0.6308, 0.3842], ["Si", 0.6183, 0.3676, 0.3829], ["Ge", 0.8877, 0.1259, 0.3819], ["Si", 0.6213, 0.871, 0.3872], ["Ge", 0.8911, 0.6141, 0.3848], ["Si", 0.0046, 0.2548, 0.3395], ["Ge", 0.2503, 0.0017, 0.3404], ["Si", 0.0026, 0.7495, 0.341], ["Ge", 0.2512, 0.5028, 0.3415], ["Si", 0.4962, 0.2441, 0.3403], ["Ge", 0.7462, 0.9977, 0.3422], ["Si", 0.5045, 0.7536, 0.3405], ["Ge", 0.7493, 0.4958, 0.3416], ["Si", 0.1223, 0.125, 0.2976], ["Ge", 0.3778, 0.375, 0.2976], ["Si", 0.1223, 0.625, 0.2976], ["Ge", 0.3778, 0.875, 0.2976], ["Si", 0.6223, 0.125, 0.2976], ["Ge", 0.8778, 0.375, 0.2976], ["Si", 0.6223, 0.625, 0.2976], ["Ge", 0.8778, 0.875, 0.2976], ["Si", 0.0027, 0.0, 0.2551], ["Ge", 0.2472, 0.25, 0.2551], ["Si", 0.0027, 0.5, 0.2551], ["Ge", 0.2472, 0.75, 0.2551], ["Si", 0.5027, 0.0, 0.2551], ["Ge", 0.7472, 0.25, 0.2551], ["Si", 0.5027, 0.5, 0.2551], ["Ge", 0.7472, 0.75, 0.2551], ["Si", 0.1223, 0.375, 0.2126], ["Ge", 0.3778, 0.125, 0.2126], ["Si", 0.1223, 0.875, 0.2126], ["Ge", 0.3778, 0.625, 0.2126], ["Si", 0.6223, 0.375, 0.2126], ["Ge", 0.8778, 0.125, 0.2126], ["Si", 0.6223, 0.875, 0.2126], ["Ge", 0.8778, 0.625, 0.2126], ["Si", 0.0027, 0.25, 0.1701], ["Ge", 0.2472, 0.0, 0.1701], ["Si", 0.0027, 0.75, 0.1701], ["Ge", 0.2472, 0.5, 0.1701], ["Si", 0.5027, 0.25, 0.1701], ["Ge", 0.7472, 0.0, 0.1701], ["Si", 0.5027, 0.75, 0.1701], ["Ge", 0.7472, 0.5, 0.1701], ["Si", 0.1223, 0.125, 0.1275], ["Ge", 0.3778, 0.375, 0.1275], ["Si", 0.1223, 0.625, 0.1275], ["Ge", 0.3778, 0.875, 0.1275], ["Si", 0.6223, 0.125, 0.1275], ["Ge", 0.8778, 0.375, 0.1275], ["Si", 0.6223, 0.625, 0.1275], ["Ge", 0.8778, 0.875, 0.1275], ["Si", 0.0037, 0.0015, 0.0828], ["Ge", 0.2442, 0.2495, 0.0834], ["Si", 0.9981, 0.5027, 0.0839], ["Ge", 0.2487, 0.7437, 0.0847], ["Si", 0.4982, 0.0042, 0.0881], ["Ge", 0.7461, 0.255, 0.0807], ["Si", 0.5019, 0.4985, 0.0836], ["Ge", 0.7506, 0.7501, 0.0859], ["Si", 0.1101, 0.3706, 0.0415], ["Ge", 0.3782, 0.1222, 0.0422], ["Si", 0.1237, 0.8671, 0.0418], ["Ge", 0.3768, 0.6173, 0.0402], ["Si", 0.6114, 0.3802, 0.0352], ["Ge", 0.8849, 0.1325, 0.0368], ["Si", 0.5954, 0.8575, 0.0504], ["Ge", 0.8818, 0.6342, 0.0395], ["Si", 0.0073, 0.2606, 0.9903], ["Ge", 0.2853, 0.9575, 0.0027], ["Si", 0.0299, 0.7307, 0.9957], ["Ge", 0.2248, 0.5023, 0.9977], ["Si", 0.4904, 0.2388, 0.9954], ["Ge", 0.7319, 0.9843, 0.0175], ["Si", 0.4879, 0.7403, 0.9951], ["Ge", 0.7171, 0.5523, 0.998], ["Si", 0.4592, 0.6958, 0.9019], ["O", 0.8853, 0.1077, 0.5372], ["Ga", 0.2462, 0.8472, 0.9064], ["O", 0.3234, 0.5247, 0.8067], ["O", 0.7121, 0.5357, 0.7014], ["Ga", 0.6544, 0.8239, 0.6714], ["O", 0.7749, 0.3378, 0.5494], ["O", 0.8117, 0.7549, 0.6655], ["O", 0.8274, 0.8485, 0.8994], ["Ga", 0.8146, 0.1119, 0.8094], ["O", 0.6018, 0.6939, 0.8895], ["Ga", 0.6873, 0.5777, 0.7598], ["Ga", 0.0388, 0.9786, 0.8322], ["O", 0.6459, 0.0863, 0.5305], ["Ga", 0.2872, 0.9404, 0.7785], ["Ga", 0.5803, 0.6153, 0.5873], ["O", 0.4554, 0.466, 0.4631], ["Ga", 0.5667, 0.8362, 0.7567], ["Ga", 0.2297, 0.5518, 0.8964], ["O", 0.1013, 0.9285, 0.8864], ["Ga", 0.4209, 0.6865, 0.6737], ["O", 0.2262, 0.9594, 0.9501], ["Ga", 0.1798, 0.1617, 0.5043], ["O", 0.7954, 0.7375, 0.4756], ["Ga", 0.2435, 0.024, 0.577], ["O", 0.4198, 0.1578, 0.8203], ["O", 0.2202, 0.4478, 0.943], ["O", 0.4284, 0.6201, 0.5693], ["O", 0.0354, 0.7575, 0.5143], ["Ga", 0.999, 0.7778, 0.8946], ["O", 0.54, 0.1699, 0.6056], ["O", 0.5268, 0.5598, 0.766], ["O", 0.1845, 0.4238, 0.6589], ["Ga", 0.1733, 0.4605, 0.8065], ["O", 0.1066, 0.158, 0.721], ["O", 0.9986, 0.4687, 0.5662], ["O", 0.0155, 0.5865, 0.6777], ["O", 0.4079, 0.9763, 0.5704], ["O", 0.6397, 0.102, 0.4414], ["O", 0.5128, 0.3239, 0.6777], ["O", 0.4409, 0.5279, 0.6651], ["O", 0.1277, 0.1149, 0.4425], ["Ga", 0.1953, 0.7657, 0.6196], ["O", 0.1454, 0.6156, 0.4381], ["O", 0.922, 0.9948, 0.6883], ["O", 0.5622, 0.1305, 0.745], ["O", 0.7151, 0.6222, 0.5531], ["Ga", 0.945, 0.8359, 0.6875], ["Si", 0.6359, 0.0848, 0.6282], ["O", 0.6299, 0.6062, 0.4402], ["O", 0.7572, 0.9137, 0.9706], ["O", 0.436, 0.6871, 0.9511], ["Ga", 0.5042, 0.96, 0.523], ["O", 0.9917, 0.8151, 0.8311], ["O", 0.568, 0.826, 0.5555], ["O", 0.197, 0.0315, 0.8132], ["O", 0.4086, 0.3524, 0.763], ["O", 0.2792, 0.1812, 0.5542], ["Ga", 0.0395, 0.7323, 0.7861], ["O", 0.5183, 0.1604, 0.8947], ["O", 0.8025, 0.8916, 0.5363], ["Ga", 0.848, 0.5901, 0.6731], ["Si", 0.4476, 0.4662, 0.7923], ["O", 0.3945, 0.8222, 0.8864], ["O", 0.0554, 0.2743, 0.5135], ["Ga", 0.1572, 0.5338, 0.7009], ["O", 0.9319, 0.7622, 0.7411], ["Ga", 0.4776, 0.8572, 0.6041], ["Ga", 0.7543, 0.6895, 0.9075], ["O", 0.4184, 0.8748, 0.9911], ["Ga", 0.6493, 0.2546, 0.5195], ["Ga", 0.1717, 0.8429, 0.517], ["O", 0.7649, 0.271, 0.4767], ["O", 0.9444, 0.9652, 0.46], ["O", 0.6963, 0.7424, 0.7746], ["O", 0.5941, 0.1528, 0.9726], ["O", 0.1296, 0.6277, 0.9869], ["O", 0.3131, 0.2321, 0.7022], ["Ga", 0.708, 0.0914, 0.7186], ["Si", 0.6336, 0.17, 0.9238], ["O", 0.1896, 0.1605, 0.8938], ["O", 0.685, 0.2137, 0.8213], ["O", 0.1942, 0.8559, 0.5748], ["O", 0.3631, 0.374, 0.6029], ["Ga", 0.3708, 0.3753, 0.4964], ["O", 0.9422, 0.0381, 0.9396], ["O", 0.7464, 0.0379, 0.5994], ["Ga", 0.8123, 0.8679, 0.7684], ["O", 0.8435, 0.4074, 0.8654], ["Si", 0.7722, 0.0301, 0.5508], ["Ga", 0.8167, 0.3948, 0.9227], ["Ga", 0.96, 0.5222, 0.8497], ["O", 0.3242, 0.3218, 0.8729], ["O", 0.9243, 0.3402, 0.9602], ["O", 0.6294, 0.6846, 0.9887], ["Ga", 0.0999, 0.06, 0.928], ["O", 0.2259, 0.0689, 0.6312], ["Ga", 0.3086, 0.5182, 0.5776], ["Ga", 0.9155, 0.8431, 0.4946], ["O", 0.5405, 0.407, 0.8292], ["O", 0.5269, 0.7681, 0.7074], ["O", 0.7665, 0.5462, 0.9432], ["O", 0.2785, 0.7962, 0.4776], ["Ga", 0.6872, 0.7691, 0.5195], ["O", 0.44, 0.0254, 0.4756], ["O", 0.1585, 0.7047, 0.8987], ["O", 0.1022, 0.8179, 0.666], ["Ga", 0.2233, 0.0904, 0.6841], ["O", 0.1177, 0.4694, 0.8625], ["Ga", 0.7977, 0.4831, 0.5769], ["Ga", 0.8933, 0.257, 0.5164], ["Ga", 0.4759, 0.2759, 0.8592], ["Ga", 0.2074, 0.813, 0.7104], ["O", 0.9816, 0.7811, 0.9532], ["Ga", 0.251, 0.1837, 0.841], ["O", 0.4937, 0.304, 0.5289], ["O", 0.4551, 0.9268, 0.7841], ["O", 0.2759, 0.9642, 0.7191], ["O", 0.3862, 0.5805, 0.8845], ["O", 0.1203, 0.1957, 0.9665], ["O", 0.18, 0.2844, 0.8015], ["O", 0.2512, 0.4564, 0.5276], ["Ga", 0.0498, 0.5051, 0.6205], ["O", 0.5706, 0.7232, 0.6323], ["O", 0.8995, 0.6417, 0.8816], ["Si", 0.8205, 0.9676, 0.9294], ["O", 0.9409, 0.1059, 0.8433], ["O", 0.7002, 0.985, 0.7999], ["O", 0.2688, 0.6616, 0.7019], ["Ga", 0.201, 0.2804, 0.7456], ["O", 0.5741, 0.9534, 0.6426], ["O", 0.1606, 0.0108, 0.5237], ["O", 0.6052, 0.8822, 0.4809], ["O", 0.8772, 0.5022, 0.6267], ["O", 0.692, 0.148, 0.6679], ["Ga", 0.3502, 0.3798, 0.6591], ["Ga", 0.7163, 0.3761, 0.827], ["O", 0.1819, 0.6041, 0.6045], ["Ga", 0.5537, 0.0774, 0.8011], ["O", 0.7261, 0.0652, 0.911], ["O", 0.2764, 0.2625, 0.471], ["O", 0.1569, 0.4387, 0.7454], ["O", 0.683, 0.3055, 0.9179], ["O", 0.9432, 0.9755, 0.7761], ["Ga", 0.472, 0.2521, 0.7257], ["Ga", 0.0838, 0.4418, 0.519], ["O", 0.1838, 0.8043, 0.7671], ["O", 0.9932, 0.4744, 0.4736], ["O", 0.0344, 0.5719, 0.7998], ["O", 0.3496, 0.7997, 0.639], ["Ga", 0.9645, 0.0822, 0.7325], ["O", 0.6978, 0.9199, 0.7221], ["O", 0.3903, 0.2838, 0.9634], ["Ga", 0.2624, 0.2856, 0.9269], ["Ga", 0.4195, 0.2359, 0.5762], ["Ga", 0.5979, 0.4622, 0.6653], ["O", 0.8268, 0.1639, 0.7499], ["O", 0.778, 0.4802, 0.7903], ["O", 0.6459, 0.4773, 0.612]]}, "definitions": "The barrier for holes is the channel's valence edge less the insulator's, and that for electrons is the insulator's conduction edge less the channel's. By our own rule, the glass's valence edge passes over one filled level for every 20 anions, which in oxides usually puts it 0.2 to 0.7 eV under the highest, and with nitrogen can put it further. Its conduction edge passes over up to as many empty levels that are spread over fewer than ten atoms.", "notes_on_the_results": {"why_null": "Most of this design's stacks have no gap, so charge can cross their interfaces and pin the line-up. The mean barriers are left null, as are those of each stack with no gap."}, "run_times": ["r²SCAN and HSE06 on the channel's crystal in our DFT code (8 atoms): 40 s on 16 vCPUs (AMD EPYC).", "melt, quench and vibrations of the glass with PET-MAD, 6 runs (125 atoms): 2,671 to 3,158 s each on 4 vCPUs (AMD EPYC).", "r²SCAN relaxation of the glass in our DFT code, 6 runs (125 atoms): 157 to 601 s each on 16 vCPUs (AMD EPYC, Intel Xeon).", "levels of the glass in our DFT code, once with HSE06 and twice with dielectric-dependent PBE0, 6 runs (125 atoms): 372 to 672 s each on 16 vCPUs (AMD EPYC).", "melt and quench of the insulator on the channel with PET-MAD, 10 runs (247 atoms): 687 to 1,580 s each on 16 vCPUs (AMD EPYC, Intel Xeon).", "r²SCAN relaxation of the stack in our DFT code, 10 runs (247 atoms): 205 to 634 s each on 16 vCPUs (AMD EPYC, Intel Xeon)."]}